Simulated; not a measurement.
{"material": "amorphous Bi₅₇Si₃₁Zn₁₂ oxide", "family": "optical oxide films and glasses", "design": {"base": "Bi", "second": "Zn", "second_percent": 12, "third": "Si", "third_percent": 31, "fourth": null, "fourth_percent": 0}, "nominal_atomic_percent": {"Bi": 21.97, "O": 61.46, "Si": 11.95, "Zn": 4.62}, "method": "One cell of this glass, which learned potentials quenched from the melt and DFT then relaxed. One cell's values scatter about the glass's. Springs kept the hot anions from pairing. So fast a quench leaves more disorder than a real glass has, and the composition may really crystallise or unmix. VASP then calculated the cells in r²SCAN+rVV10 at one k-point, without spin. A cell counts as relaxed if no force is over 0.15 eV/Å. A learned potential proposes how the ions follow a strain or a field, and directions in which it slides are pinned. That can leave one cell's modulus a fifth too high. The moduli are Voigt's averages, an upper bound. Neighbours are counted within 1.32 times the cation's usual distance to its three nearest anions, and their means are over the cations. The mean bond length averages each kind of bond's median. The formation energy is from the elements' crystals and molecules, whose runs had their own cutoff and k-meshes, with no correction. The electrons' responses are plain r²SCAN's. The spectrum is of independent electrons on a finer mesh, with the empty bands raised by HSE06's shift. Tauc's line is fitted where α is 30,000 to 200,000 per cm, and no gap is given where it ends well below the cells' lowest transitions. The index is at 633 nm, from ε∞ in a finite field, with that spectrum's dispersion.", "check_against_measurements": {"summary": "Against measurements on dense films and bulk glasses of oxides and oxynitrides, this method's mean error, and its root-mean-square error in a change, were: density 1% low and 5% (45 cases); Young's modulus 18% low and 21% (29 cases); index 1% high and 3% (34 cases); dielectric constant κ 3% low and 37% (76 cases); Tauc gap 13% low and 23% (31 cases, and 1 with no value). Over amorphous materials of all sorts, they were 1% high and 2% for 50 bond lengths, and 1% high and 13% for 53 coordination numbers. No formation energy or thermal conductivity was compared.", "properties": {"density": {"bar": "met", "least_change_taken_as_resolved": "12%"}, "Young's modulus": {"bar": "missed, with an error in a change of 21% (23% among films), against a bar of 11% and 64% for predicting no change", "least_change_taken_as_resolved": "26%"}, "refractive index": {"bar": "missed, with an error in a change of 4.1% among films, against a bar of 3.5% and 19% for predicting no change", "least_change_taken_as_resolved": "7%"}, "dielectric constant κ": {"bar": "missed, with an error in a change of 37% (45% among films), against a bar of 15% and 90% for predicting no change", "least_change_taken_as_resolved": "57%"}, "Tauc gap": {"bar": "missed, with an error in a change of 23%, against a bar of 9% and 39% for predicting no change", "least_change_taken_as_resolved": "26%"}, "mean bond length": {"bar": "missed, with an error in a change of 2.7% among films, against a bar of 2% and 22% for predicting no change", "least_change_taken_as_resolved": "4%"}, "mean coordination number": {"bar": "missed, with an error in a change of 13% (15% among films), against a bar of 10% and 69% for predicting no change", "least_change_taken_as_resolved": "17%"}}}, "atoms_in_the_cell": {"Bi": 22, "O": 61, "Si": 12, "Zn": 4}, "density_g_per_cm3": 6.571, "youngs_modulus_gpa": 48.838, "mean_coordination": 4.605, "mean_bond_length_angstrom": 2.092, "formation_energy_ev_per_atom": -1.942, "bulk_modulus_gpa": 36.005, "shear_modulus_gpa": 19.168, "failures": [], "structure_from_the_learned_potential": {"cubic_cell_side_angstrom": 11.798, "positions_angstrom": {"Bi": [[0.638, 9.891, 2.802], [4.751, 10.874, 6.439], [4.578, 8.335, 9.317], [3.993, 10.989, 2.918], [7.133, 6.396, 7.791], [1.351, 1.539, 1.958], [10.984, 10.375, 9.539], [0.865, 7.019, 11.443], [3.141, 4.761, 2.708], [5.97, 11.308, 11.215], [5.104, 7.864, 4.23], [10.262, 4.017, 0.651], [0.813, 4.065, 8.294], [9.65, 0.083, 1.132], [6.197, 2.213, 1.491], [4.142, 3.953, 10.94], [8.409, 0.613, 7.488], [4.427, 7.218, 0.843], [3.477, 5.599, 6.989], [8.114, 5.193, 3.171], [8.263, 9.306, 4.464], [10.499, 5.766, 6.179]], "O": [[6.719, 7.89, 2.547], [5.11, 5.741, 11.256], [8.809, 3.448, 2.102], [6.978, 5.654, 5.789], [1.716, 1.845, 11.624], [2.592, 0.072, 6.803], [4.906, 7.073, 7.42], [9.181, 5.543, 7.839], [1.628, 8.653, 7.348], [4.077, 3.431, 1.404], [2.637, 10.92, 1.297], [11.221, 8.003, 0.857], [4.75, 6.071, 2.639], [9.944, 1.16, 3.834], [8.606, 3.938, 10.945], [10.452, 1.814, 11.679], [6.87, 1.864, 8.683], [6.356, 9.591, 0.529], [0.335, 6.325, 7.842], [3.576, 9.263, 5.52], [6.196, 9.715, 4.748], [0.137, 1.026, 9.617], [4.526, 4.713, 5.371], [2.092, 2.691, 7.195], [8.521, 8.129, 0.599], [11.437, 3.989, 6.622], [0.235, 8.337, 9.62], [2.469, 6.99, 9.212], [4.257, 10.001, 8.208], [11.216, 0.054, 5.985], [2.51, 6.903, 5.506], [8.17, 10.072, 2.424], [1.002, 9.196, 4.961], [6.811, 8.827, 9.313], [10.606, 10.393, 3.773], [5.119, 0.353, 1.208], [5.793, 2.703, 11.263], [8.738, 11.164, 5.348], [9.036, 10.305, 8.406], [7.614, 0.983, 0.2], [9.691, 6.023, 1.697], [2.551, 6.036, 1.08], [11.733, 3.07, 2.322], [6.582, 3.769, 3.95], [10.894, 3.429, 9.55], [9.346, 1.17, 9.389], [5.041, 3.969, 8.655], [6.391, 3.148, 6.515], [4.064, 10.131, 10.97], [6.841, 10.872, 7.542], [10.104, 6.434, 10.931], [10.047, 10.549, 11.318], [0.032, 11.754, 1.627], [4.533, 1.582, 7.512], [7.827, 8.308, 6.999], [2.136, 8.644, 0.074], [1.89, 11.429, 3.755], [2.725, 1.18, 9.292], [9.628, 4.552, 4.533], [1.572, 11.042, 10.729], [3.946, 8.892, 2.766]], "Si": [[9.825, 7.182, 0.557], [7.615, 9.515, 8.102], [2.165, 8.474, 5.801], [10.604, 1.907, 10.066], [10.214, 11.672, 4.736], [7.44, 8.927, 1.516], [2.9, 1.401, 7.671], [1.587, 0.85, 10.389], [5.683, 2.691, 7.917], [1.149, 7.586, 8.475], [6.109, 4.296, 5.383], [2.622, 10.167, 11.661]], "Zn": [[7.651, 2.354, 10.479], [10.302, 2.97, 3.666], [1.185, 11.293, 5.616], [9.465, 5.061, 9.673]]}}, "structure_relaxed_by_dft": {"cubic_cell_side_angstrom": 11.597, "positions_angstrom": {"Bi": [[0.542, 9.742, 2.777], [4.819, 10.909, 6.294], [4.378, 8.359, 9.037], [3.955, 10.713, 2.946], [6.897, 6.147, 7.729], [1.179, 1.482, 2.031], [10.373, 9.879, 10.212], [0.802, 6.822, 11.172], [2.933, 4.895, 2.941], [6.234, 10.873, 11.176], [5.18, 7.665, 4.364], [10.283, 3.902, 0.432], [0.276, 3.81, 7.613], [9.187, 0.355, 1.391], [5.696, 2.148, 1.57], [3.616, 3.996, 11.043], [8.436, 0.918, 7.286], [4.341, 7.184, 0.882], [3.492, 5.322, 6.836], [7.869, 5.09, 2.503], [8.232, 9.493, 4.648], [10.051, 5.965, 5.791]], "O": [[7.101, 7.691, 3.029], [4.925, 5.602, 11.146], [8.959, 3.283, 1.953], [6.804, 5.543, 5.668], [1.669, 1.81, 11.508], [2.598, 0.197, 6.659], [4.866, 6.932, 7.247], [9.017, 5.216, 7.471], [2.214, 7.983, 7.45], [3.621, 3.372, 1.601], [2.496, 10.546, 1.361], [10.632, 8.283, 0.247], [4.733, 6.009, 2.705], [10.65, 1.454, 3.754], [8.293, 4.052, 10.87], [10.129, 1.66, 11.341], [6.837, 2.042, 8.605], [6.202, 9.419, 1.146], [0.357, 6.092, 7.287], [3.666, 9.216, 5.568], [6.121, 9.797, 4.62], [0.218, 1.076, 9.376], [4.483, 4.384, 5.164], [2.148, 2.864, 6.94], [8.071, 7.707, 0.577], [11.115, 4.083, 5.678], [0.293, 8.02, 9.324], [1.987, 6.099, 9.33], [4.483, 10.21, 8.174], [10.979, 0.33, 6.202], [2.78, 6.812, 5.158], [8.478, 9.775, 2.481], [1.021, 8.995, 5.304], [6.529, 8.668, 9.247], [10.577, 10.399, 4.064], [4.922, 0.206, 1.197], [5.28, 2.673, 11.14], [8.607, 0.077, 4.992], [9.109, 9.048, 8.782], [7.293, 1.194, 0.342], [9.859, 5.97, 1.394], [2.501, 5.969, 1.111], [0.159, 3.381, 2.138], [6.61, 3.711, 3.692], [10.039, 2.925, 8.896], [9.333, 0.377, 9.15], [5.117, 4.18, 8.13], [6.492, 2.938, 6.216], [4.174, 9.836, 10.898], [7.351, 10.641, 7.446], [9.782, 6.331, 10.394], [8.722, 10.509, 11.47], [11.44, 11.396, 1.46], [4.519, 1.701, 7.347], [7.559, 8.06, 6.9], [2.159, 8.419, 11.486], [1.77, 11.15, 3.79], [2.722, 1.422, 9.129], [9.265, 4.913, 4.076], [1.762, 10.895, 10.464], [3.927, 8.613, 2.85]], "Si": [[9.514, 7.055, 0.215], [7.642, 9.153, 8.138], [2.354, 8.258, 5.804], [10.297, 1.552, 9.731], [10.255, 0.254, 4.749], [7.493, 8.675, 1.767], [2.891, 1.541, 7.508], [1.614, 0.898, 10.193], [5.721, 2.76, 7.658], [1.135, 7.087, 8.321], [6.12, 4.149, 5.145], [2.667, 9.963, 11.448]], "Zn": [[7.163, 2.611, 10.495], [10.396, 3.358, 3.658], [1.095, 10.985, 5.719], [9.13, 4.809, 9.346]]}}, "run_times": ["melt and quench on the learned potential PET-MAD-S 1.6 (with VASP's single points, to correct its pressure), 6 runs (99 to 101 atoms): 6,184 to 8,108 s each on 4 vCPUs (AMD EPYC).", "r²SCAN+rVV10 relaxation in VASP, 6 runs (99 to 101 atoms): 713 to 4,431 s each on 16 vCPUs (AMD EPYC, Intel Xeon).", "r²SCAN response to a field in VASP, 4 runs (99 to 101 atoms): 1,174 to 5,315 s each on 16 vCPUs (AMD EPYC, Intel Xeon).", "a step, with no result, 4 runs: 2,147 to 3,310 s each on 16 vCPUs (AMD EPYC, Intel Xeon).", "r²SCAN+rVV10 elastic constants in VASP, 6 runs (99 to 101 atoms): 1,203 to 3,051 s each on 16 vCPUs (AMD EPYC, Intel Xeon).", "HSE06 levels in VASP, 4 runs (99 to 101 atoms): 155 to 356 s each on 16 vCPUs (AMD EPYC, Intel Xeon).", "r²SCAN optical spectrum in VASP, 4 runs (99 to 101 atoms): 463 to 937 s each on 16 vCPUs (AMD EPYC, Intel Xeon).", "r²SCAN+rVV10 force constants in VASP, 2 runs (99 to 101 atoms): 776 to 825 s each on 16 vCPUs (AMD EPYC)."]}